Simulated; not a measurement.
{"formula": "CuAl0.5Fe0.5S2", "space_group": "I-42d", "property": "random alloy", "of": {"alloy": "CuAl1-xFexS2", "x": 0.5}, "method": {"name": "r²SCAN on a special quasirandom cell of 64 atoms, at 0 K and without the entropy of mixing; the gap is HSE06's without spin–orbit coupling, from that cell's highest filled level to its lowest empty one", "program": "The DFT code, and icet 4.0 for the arrangement", "known_error": "In our tests on 44 magnetic insulators of 3d metals, HSE06 missed the measured gap, mostly an edge of absorption, by 0.7 eV on average, and was usually too wide."}, "notes": ["The gap is that of one small arrangement, whose outermost levels may lie on a few atoms, so it can differ in a larger cell.", "Without a U, r²SCAN's gap in a compound with moments on an open d shell can be several times too narrow, or missing.", "HSE06 can hold up the moments of an open d shell, and open a false gap in a compound that is really a metal, or make a real gap far too wide.", "r²SCAN can choose the wrong magnetic order for an end member, or give one to a crystal that really has none.", "The distances are means over each shared site's 4 nearest atoms."], "caution": "Some of these results are doubtful; see the notes after them.", "structure": {"cell": {"a": 5.281, "c": 10.476}, "sites": [["Cu", "4a", 0, 0, 0], [{"Al": 0.5, "Fe": 0.5}, "4b", 0, 0, 0.5], ["S", "8d", 0.2546, 0.25, 0.125]], "relaxed_in": "r²SCAN", "starting_structure": "one between the relaxed CuAlS2 and CuFeS2, both begun in the structure of CuAlS2, which is a measured one from the Crystallography Open Database"}, "values": {"band_gap_eV": 1.79, "mixing_energy_meV_per_atom": 7.7, "interaction_parameter_eV_per_shared_site": 0.124, "formation_energy_eV_per_atom": -0.747, "net_spin_moment_μB_per_atom": 0.0, "mean_sizes_of_spin_moments_in_atomic_spheres_μB": {"Fe": 3.41}, "density_g_per_cm3": 3.84, "volume_Å3_per_atom": 18.26, "volume_above_vegards_law_percent": 0.4, "mean_nearest_neighbour_distances_Å": {"Al–S": 2.26, "Fe–S": 2.27}}, "ground_state": {"method": "r²SCAN", "program": "dft", "energy_above_hull_meV_per_atom": 8}, "notes_on_the_results": {"notes": ["Those differ slightly, which adds to the error of any difference between the runs, and can by itself fail a check.", "The cell's spins were started in the antiferromagnetic order that was found for CuFeS2. No other start was tried, so a lower state may exist, and a real alloy's spins may be disordered. The mixing energy is taken from each end member's own lowest state, which for CuAlS2 has no moments.", "The structure is the supercell's average, in CuAlS2's symmetry, and the atoms lie up to 0.06 Å from its sites. A learned potential took the relaxation's first steps, and DFT finished it.", "The formation energy is relative to fcc Cu, fcc Al, ferromagnetic bcc Fe and orthorhombic S₈."]}, "run_times": {"this_property": ["r²SCAN single point, 2 runs (8 atoms): 9 s (75 k-points, spin-polarised) and 10 s (245 k-points) on 4 vCPUs (AMD EPYC).", "r²SCAN relaxation (8 atoms, 75 k-points, 4 steps): 9 s on 4 vCPUs (AMD EPYC).", "r²SCAN single point with band energies, 2 runs (8 atoms, 75 k-points): 6 s (bands at 11 k-points) and 11 s (bands at 61 k-points) on 4 vCPUs (AMD EPYC).", "The learned potential PET-OMat, first guess at the structure, which DFT may not use (8 atoms): 13 s on 4 vCPUs (AMD EPYC).", "r²SCAN single point (8 atoms, 75 k-points, spin-polarised): 40 s on 4 vCPUs (Intel Xeon).", "r²SCAN relaxation, 5 runs (spin-polarised): from 14 s (8 atoms, 147 k-points, 5 steps) to 3.0 min (64 atoms, 16 k-points, 4 steps) on 16 vCPUs (Intel Xeon), summing to 4.4 min.", "r²SCAN single point, 12 runs (8 atoms): from 10 s (245 k-points, light settings) to 44 s (600 k-points, spin-polarised) on 4 vCPUs (Intel Xeon), summing to 4.8 min.", "r²SCAN single point, 5 runs (spin-polarised): from 16 s (16 atoms, 128 k-points, light settings) to 2.4 min (64 atoms, 36 k-points) on 16 vCPUs (Intel Xeon), summing to 3.8 min.", "r²SCAN single point with band energies, 3 runs (spin-polarised): from 26 s (8 atoms, 245 k-points, bands at 127 k-points) to 9.9 min (64 atoms, 36 k-points, bands at 78 k-points) on 16 vCPUs (Intel Xeon), summing to 19 min.", "r²SCAN single point with band energies (8 atoms, 245 k-points, bands at 8 k-points, spin-polarised): 40 s on 4 vCPUs (Intel Xeon).", "The learned potential PET-OMat, relaxations of the shaken end members, with the choice of their supercell (64 atoms): 25 s on 4 vCPUs (AMD EPYC).", "icet and the learned potential PET-OMat, search for a special quasirandom structure, and its relaxation to start DFT from (64 atoms): 23 s on 4 vCPUs (AMD EPYC).", "HSE06 single point with band energies (64 atoms, 4 k-points, bands at 3 k-points, spin-polarised): 7.5 min on 32 vCPUs (Intel Xeon).", "Together these used 12 vCPU-hours.", "Its runs, timed or not, include those on its pure end members."]}}